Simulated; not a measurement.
{"formula": "Na2W2O7", "space_group": "Cmce", "property": "the electronic and static permittivities, Born charges and optical vibrations at Γ", "method": {"name": "the dielectric response, starting from the crystal as relaxed in HSEsol", "program": "our DFT code", "run_in": "HSEsol", "as_run": ["Our DFT code calculated the response to a field and the vibrations at Γ by perturbation theory in HSEsol, for the relaxed crystal. The force constants come from a coarser k-mesh than usual, and are corrected by the change that r²SCAN shows between the two."], "by_quantity": ["birefringence: HSEsol, of the electrons alone, at long wavelengths; in size", "refractive index: HSEsol, of the electrons alone, at long wavelengths"], "in_general": "Perturbation theory gives the electronic permittivity and, except in most magnets, the Born charges. Where it can't take the ground state's functional, another stands in. Harmonic vibrations give the ions' part. Against measurements, r²SCAN's electronic permittivity was typically 5% off (HSE06's 2%), at worst 31% high or 66% low, and the top frequency 3%. Across 120 crystals, r²SCAN's static permittivity was typically 4% off below 20, and 21% above. Our DFT code gives the electrons' response and force constants. A repeat uses VASP. Our own scripts take slopes where runs give only forces or Berry phases, impose symmetry and sum rules, find the modes, and apply Gonze and Lee's formulas."}, "notes": ["Our DFT code calculated the response to a field and the vibrations at Γ by perturbation theory in HSEsol, for the relaxed crystal. The force constants come from a coarser k-mesh than usual, and are corrected by the change that r²SCAN shows between the two."], "structure": {"cell": {"a": 7.175, "b": 11.839, "c": 14.711}, "sites": [["Na", "8d", 0.251, 0, 0], ["Na", "8f", 0, 0.1694, 0.3456], ["W", "8e", 0.25, 0.4115, 0.25], ["W", "8f", 0, 0.2471, 0.5861], ["O", "8f", 0, 0.1236, 0.0307], ["O", "8f", 0, 0.1265, 0.7807], ["O", "8f", 0, 0.1405, 0.5032], ["O", "16g", 0.2024, 0.0033, 0.3383], ["O", "16g", 0.2027, 0.2335, 0.6562]], "relaxed_in": "HSEsol", "starting_structure": "a measured one from the Crystallography Open Database"}, "values": {"electronic_permittivity": 2.98, "static_permittivity": 8.5, "refractive_index": 1.725, "birefringence": 0.166, "lowest_optical_vibration_at_Γ_in_cm⁻¹": 33, "highest_vibration_at_Γ_without_the_longitudinal_shift_in_cm⁻¹": 1020, "highest_vibration_at_Γ_with_the_longitudinal_shift_in_cm⁻¹": 1020}, "notes_on_the_results": {"notes": ["Electronic permittivity ε∞, with the ions held: 3.28 along a, 2.71 along b and 2.94 along c, with a mean of 2.98. Well below the gap and above the vibrations, the mean gives a refractive index of 1.725, and the birefringence is 0.166.", "Born charges in e, as means over directions, with their range over an element's sites: Na +1.25 to +1.27, W +3.79 to +5.72, O −2.57 to −1.45.", "Static permittivity, with the ions free and the cell held: 11.7 along a, 6.05 along b and 7.60 along c, with a mean of 8.46. Of the 5.48 that the ions add to the mean, 0.97 comes from the vibration at 156 cm⁻¹ (kinetic energy 55% O, 27% W and 18% Na), 0.68 from that at 619 cm⁻¹ (97% O) and 0.47 from that at 261 cm⁻¹ (91% O). The lowest vibration that adds 0.1 or more is at 78 cm⁻¹ (67% W and 26% O), and adds 0.14. The polar vibrations' mean frequency, weighted by what each adds and taken over inverse squares, is 184 cm⁻¹.", "Optical vibrations at Γ, without the longitudinal shift, run from 33 to 1020 cm⁻¹, and number 129. The lowest one's kinetic energy is 76% W and 20% O, and the highest one's 97% O. With the field that a long polar wave brings, the polar vibrations reach 1019 cm⁻¹ at most, so the highest frequency is still the 1020 of one that isn't polar."]}, "run_times": {"this_calculation": ["Our DFT code, HSEsol DFPT Γ-point phonons with their ground state (44 atoms, 12 k-points): 70 min on 32 vCPUs (AMD EPYC).", "Our DFT code, r²SCAN DFPT Γ-point phonons with their ground state, 2 runs (44 atoms): 86 s (12 k-points) and 1.7 min (16 k-points) on 16 vCPUs (AMD EPYC).", "Our DFT code, HSEsol single point (44 atoms, 9 k-points): 84 s on 16 vCPUs (AMD EPYC).", "Our DFT code, HSEsol DFPT permittivity and Born charges with their ground state (44 atoms, 9 k-points): 8.6 min on 32 vCPUs (AMD EPYC).", "Together these used 43 vCPU-hours."]}}